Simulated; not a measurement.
{"formula": "Sr2CaNbO6", "space_group": "P2_1/c", "property": "relaxed structure and formation energy", "method": {"name": "r²SCAN", "program": "dft", "known_error": "On oxides and halides in our tests, it missed measured formation enthalpies by 0.07 eV per atom and volumes by 1% on average. Its competing phases and elements may have used any of our builds. Put on one zero, their energies agreed within 0.13 meV per atom in nine of ten, but about one magnetic run in fifty ended in another state."}, "notes": ["A learned potential took the relaxation's first steps, and DFT finished it. No distortion of lower symmetry was looked for, except any that an order of spins or orbitals brings, so the crystal may be unstable against one.", "The hull is built from a list of measured and predicted phases of these elements, in the same method. Most of those were relaxed by a learned potential and then loosely by DFT, which in a few left the potential's cell as it was.", "In our tests the cohesive energies of 22 transition metals missed by 0.4 eV per atom on average, and a compound carries its elements' errors in proportion.", "The states at the Fermi level are averaged over about 0.1 eV.", "A label such as O1 counts that element's sites, in the structure's order.", "The formation energy is relative to fcc Sr (ferromagnetic in r²SCAN, unlike the real metal; the moments lower that metal by about 8 meV per Sr atom), fcc Ca, bcc Nb and O₂ molecules.", "r²SCAN can give a metal moments that are too large, or that the real one lacks, and can choose the wrong order."], "caution": "Some of these results are doubtful; see the notes after them.", "structure": {"cell": {"a": 5.803, "b": 5.983, "c": 10.068, "beta": 124.86}, "sites": [["Sr", "4e", 0.2311, 0.0488, 0.7458], ["Ca", "2a", 0, 0, 0], ["Nb", "2d", 0.5, 0, 0.5], ["O", "4e", 0.1828, 0.1898, 0.4565], ["O", "4e", 0.259, 0.7303, 0.4458], ["O", "4e", 0.3628, 0.0339, 0.2695]], "relaxed_in": "r²SCAN", "before_relaxation": {"source": "a calculated one from the Alexandria database", "space_group": "P2_1/c", "cell": {"a": 5.863, "b": 6.05, "c": 10.185, "beta": 124.85}, "sites": [["Sr", "4e", 0.2321, 0.0491, 0.746], ["Ca", "2a", 0, 0, 0], ["Nb", "2d", 0.5, 0, 0.5], ["O", "4e", 0.1801, 0.1898, 0.4561], ["O", "4e", 0.2574, 0.7286, 0.4435], ["O", "4e", 0.3642, 0.037, 0.269]]}}, "values": {"formation_energy_eV_per_atom": -2.971, "energy_above_hull_meV_per_atom": 95, "cohesive_energy_eV_per_atom": 5.89, "band_gap_eV": 0.0, "states_at_fermi_level_per_eV_per_atom": 0.38, "unenhanced_sommerfeld_coefficient_mJ_per_K2_per_mol_of_atoms": 0.9, "density_g_per_cm3": 4.68, "volume_Å3_per_atom": 14.34, "magnetic_order": "ferromagnetic", "kind_of_order_is_decided_in_this_method": false, "net_moment_μB_per_formula_unit": 1.0, "dimensions_of_bonding": 3, "is_polar": false, "nearest_neighbours_Å": {"Nb–O": 1.99, "Ca–O": 2.3, "Sr–O": 2.5}, "neighbours": {"Sr": "8 O at 2.50 to 3.01 Å [1 more O at 3.40 Å]", "Ca": "6 O (4 at 2.30 and 2 at 2.32 Å) [CaO₆ octahedron, angles 87 to 93°]", "Nb": "6 O (4 at 1.99 and 2 at 2.00 Å) [NbO₆ octahedron]", "O1": "1 Nb at 1.99 Å, 1 Ca at 2.30 Å and 3 Sr (1 at 2.52, 1 at 2.78 and 1 at 2.89 Å)", "O2": "1 Nb at 2.00 Å, 1 Ca at 2.32 Å and 3 Sr (1 at 2.55, 1 at 2.70 and 1 at 3.01 Å)", "O3": "1 Nb at 1.99 Å, 1 Ca at 2.30 Å and 2 Sr at 2.50 and 2.58 Å"}, "shortest_distances_of_other_pairs_Å": {"Sr–Ca": 3.38, "Sr–Nb": 3.42}, "lowest_mixture_of_other_formulas": [{"formula": "Sr3CaNb2O9", "space_group": "P2_1/c", "share_of_atoms": 0.75, "formation_energy_eV_per_atom": -3.239, "structure_is_by_analogy": true}, {"formula": "SrO2", "space_group": "C2/c", "share_of_atoms": 0.15, "formation_energy_eV_per_atom": -2.097, "structure_is_from": "OQMD"}, {"formula": "CaO", "space_group": "Fm-3m", "share_of_atoms": 0.1, "formation_energy_eV_per_atom": -3.219, "structure_is_from": "the Materials Project"}], "energy_above_that_mixture_meV_per_atom": 95}, "notes_on_the_results": {"notes": ["Through its 8 O, Sr shares faces with 1 Ca and 1 Nb, edges with 4 Sr, 2 Ca and 2 Nb, and corners with 6 Sr, 1 Ca and 1 Nb. Through its 6 O, Ca shares faces with 2 Sr, edges with 4 Sr, and corners with 2 Sr and 6 Nb. Through its 6 O, Nb shares faces with 2 Sr, edges with 4 Sr, and corners with 2 Sr and 6 Ca.", "The SrO₂ in the mixture lies 9 meV per atom below a measured form, which is in space group I4/mmm (COD 1010114).", "Another structure of this formula, one from the Materials Project in space group P4/mnc, lies 23 meV per atom above the crystal.", "The magnetic order is undecided, since the lowest states are too close to rank with confidence.", "The crystal's carriers and moments are those of holes in its anions' p bands. A functional without exact exchange spreads such holes too far, and so can a hybrid on the same symmetric structure. A real crystal would probably trap them, on single anions or in bonds between two, and not be a magnetic metal."]}, "run_times": {"relaxation_and_ground_state": ["The learned potential PET-MAD, first guess at the structure, which DFT may not use (20 atoms): 12 s on 4 vCPUs (AMD EPYC).", "r²SCAN single point, 2 runs (20 atoms): 15 s (96 k-points, light settings) and 25 s (36 k-points, spin-polarised) on 4 vCPUs (AMD EPYC).", "r²SCAN single point, 21 runs (spin-polarised): from 10 s (20 atoms, 96 k-points, light settings) to 1.8 min (40 atoms, 168 k-points) on 16 vCPUs (AMD EPYC), summing to 11 min.", "r²SCAN relaxation (20 atoms, 140 k-points, spin-polarised, 6 steps): 28 s on 16 vCPUs (AMD EPYC).", "r²SCAN single point with band energies, 2 runs (20 atoms, 336 k-points, spin-polarised): 31 s (bands at 20 k-points) and 55 s (bands at 251 k-points) on 16 vCPUs (AMD EPYC).", "Together these used 3.6 vCPU-hours."]}}